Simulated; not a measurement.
{"formula": "FeTe2O5Cl", "space_group": "P2_1/c", "property": "magnetic ordering temperature, exchange couplings and magnons", "method": {"name": "r²SCAN+U+rVV10 (U = 2.5 eV on Fe) fit to collinear orders' energies, with a classical Monte Carlo", "program": "The DFT code and UppASD 6.0.2", "known_error": "On oxides and fluorides with a U it was mostly too low, and came within a quarter of the measured ordering temperature for 7 of 9 in our first test but only 1 of 11 in a second, where it gave 0.1 to 2 times the measured one, and it was far too high for a ferromagnetic iodide."}, "notes": ["These values belong to the calculated collinear order, which may well not be the real one, and another order would have others.", "The couplings are from the energies of collinear orders, with the relaxed crystal held. 23 runs were made, in cells of up to 144 atoms. The k-meshes have 6 to 12 points.", "The model leaves out anisotropy, which can hold a collinear order against a small gain.", "The Curie–Weiss temperature is much rougher than an ordering temperature, and can have the wrong sign where couplings compete.", "A coupling's neighbours are the number of such pairs that an atom of its first site has, on average.", "With the same couplings, quantum spins S would have mean-field and Curie–Weiss temperatures (S + 1)/S times as large as these classical ones.", "With a U the couplings and magnons may still be too strong. Classical spins order too low, which can hide that in the temperature.", "An element's sites are numbered as they come in the structure.", "The values leave out spin–orbit coupling.", "The remaining notes are on the crystal's structure and ground state.", "In our tests on oxides, the gap in r²SCAN with a U missed measured ones by 0.5 eV on average, and was about as often too wide as too narrow.", "r²SCAN+U+rVV10 can choose the wrong magnetic order, or give one to a crystal that really has none."], "caution": "Some of these results are doubtful; see the notes after them.", "structure": {"cell": {"a": 13.141, "b": 6.591, "c": 14.041, "beta": 108.93}, "sites": [["Fe", "4e", 0.0653, 0.2063, 0.1452], ["Fe", "4e", 0.12, 0.5007, 0.9768], ["Te", "4e", 0.1109, 0.6923, 0.2174], ["Te", "4e", 0.203, 0.5156, 0.5235], ["Te", "4e", 0.2912, 0.2044, 0.3637], ["Te", "4e", 0.3693, 0.0299, 0.6486], ["Cl", "4e", 0.3858, 0.6389, 0.7819], ["Cl", "4e", 0.4325, 0.7054, 0.05], ["O", "4e", 0.0168, 0.2522, 0.2582], ["O", "4e", 0.0386, 0.5124, 0.1042], ["O", "4e", 0.0922, 0.6991, 0.4465], ["O", "4e", 0.1013, 0.5768, 0.6364], ["O", "4e", 0.1132, 0.2144, 0.0182], ["O", "4e", 0.1925, 0.0118, 0.3787], ["O", "4e", 0.2205, 0.2323, 0.7261], ["O", "4e", 0.2203, 0.0553, 0.8951], ["O", "4e", 0.2324, 0.5933, 0.0977], ["O", "4e", 0.3416, 0.2339, 0.5533]], "relaxed_in": "r²SCAN+U+rVV10 (U = 2.5 eV on Fe)", "starting_structure": "a measured one from the Crystallography Open Database"}, "values": {"neel_temperature_K": null, "mean_field_temperature_K": null, "curie_weiss_temperature_K": -79, "model_keeps_the_order": false, "magnon_bandwidth_meV": null, "mean_spins_with_what_they_induce_μB": {"Fe1": 5.0, "Fe2": 5.0}, "chief_couplings": [{"pair": "Fe1–Fe2", "distance_Å": 3.14, "neighbours": 1, "spins": "opposed", "J_meV": -2.8}, {"pair": "Fe1–Fe2", "distance_Å": 3.31, "neighbours": 1, "spins": "opposed", "J_meV": -9.0}, {"pair": "Fe1–Fe2", "distance_Å": 4.68, "neighbours": 1, "spins": "half opposed", "J_meV": -1.1}, {"pair": "Fe1–Fe2", "distance_Å": 5.28, "neighbours": 1, "spins": "parallel", "J_meV": -0.17}, {"pair": "Fe1–Fe2", "distance_Å": 5.37, "neighbours": 1, "spins": "parallel", "J_meV": -0.17}, {"pair": "Fe1–Fe2", "distance_Å": 6.66, "neighbours": 1, "spins": "half opposed", "J_meV": -1.1}, {"pair": "Fe1–Fe2", "distance_Å": 6.88, "neighbours": 1, "spins": "half opposed", "J_meV": -0.17}, {"pair": "Fe2–Fe2", "distance_Å": 3.42, "neighbours": 1, "spins": "parallel", "J_meV": -3.4}, {"pair": "Fe2–Fe2", "distance_Å": 6.59, "neighbours": 2, "spins": "opposed", "J_meV": -1.5}, {"pair": "Fe2–Fe2", "distance_Å": 6.95, "neighbours": 2, "spins": "half opposed", "J_meV": -0.33}, {"pair": "Fe1–Fe1", "distance_Å": 4.73, "neighbours": 1, "spins": "opposed", "J_meV": 0.2}, {"pair": "Fe1–Fe1", "distance_Å": 5.08, "neighbours": 2, "spins": "half opposed", "J_meV": -0.7}, {"pair": "Fe1–Fe1", "distance_Å": 5.48, "neighbours": 1, "spins": "parallel", "J_meV": -0.17}, {"pair": "Fe1–Fe1", "distance_Å": 6.59, "neighbours": 2, "spins": "opposed", "J_meV": -1.5}, {"pair": "Fe1–Fe1", "distance_Å": 7.04, "neighbours": 2, "spins": "half opposed", "J_meV": -0.11}]}, "measured": ["The measured magnetic order is antiferromagnetic, in an elliptical, amplitude-modulated cycloid, at 6 K, by neutron diffraction, on a single crystal (Pregelj et al., arXiv:1310.2373, 2013).", "The measured Néel temperature is 12.5 K, by specific heat, on a single crystal (Pregelj et al., arXiv:1310.2373, 2013).", "A real order can be non-collinear, or repeat over a longer distance than any of the few arrangements that are calculated."], "ground_state": {"method": "r²SCAN+U+rVV10", "program": "dft", "energy_above_hull_meV_per_atom": 5, "magnetic_order": "antiferromagnetic"}, "notes_on_the_results": {"notes": ["They are fitted to E = −Σ J e·e over pairs of unit vectors, so a positive J favours parallel spins. There are 16 couplings, out to 9.8 Å, which take in those of longer bonds. Of the couplings, 1 is too small to tell from none, and taken as none. The fit has no separate term for 2 bonds within that reach, the shortest at 7.42 Å, so their couplings are either missing or taken in by others. The fit misses the energies by 0.05 meV per spin, where those energies span 17 meV per spin.", "All of one atom's couplings add up to: Fe1 +14.0, Fe2 +11.1 meV. In such a sum each counts as positive where it favours this order. In the model, parallel spins lie 16 meV per spin above this order, with the structure held.", "Cooled in UppASD, the model ends in a spiral or canted state, 0.21 meV per spin below this order. That gain is 3.2% of the cooled state's energy. In that state the Fe1–Fe2 pairs at 3.14 Å that are opposed in this order have a mean cosine of −0.74, and the Fe1–Fe2 pairs at 4.68 Å that are parallel in this order have a mean cosine of −0.76.", "In a classical Monte Carlo (UppASD) the cooled state orders at 8.3 K, against 50 K in mean field. Since that state isn't the collinear order that was calculated, neither of its temperatures is given as a value. In one direction its order has next to no stiffness, since its layers or chains are hardly coupled or since couplings cancel, and a lone layer or chain of such spins never quite orders. So the Monte Carlo's figure is only an estimate: the temperature at which the order spreads across the finite sample that was simulated, or across one of its layers. Whether and where the real crystal orders would depend on its anisotropy and on quantum fluctuations, which are left out."]}, "run_times": {"this_property": ["r²SCAN+U+rVV10 single point, 23 runs (spin-polarised): from 40 s (72 atoms, 12 k-points) to 5.9 min (144 atoms, 6 k-points) on 16 vCPUs (Intel Xeon), summing to 38 min.", "UppASD, classical Heisenberg Monte Carlo temperature scan with the model's ground state (16 spins and 108 couplings per cell, supercells of some thousands of spins): 2.5 min on 16 vCPUs (AMD EPYC).", "Together these used 11 vCPU-hours."]}}